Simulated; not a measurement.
{"material": "A free film of polar orthorhombic (Pca2₁) ZrO2 with (010) faces, 5 layers of cations thick, at its crystal's own lattice, bare", "series": ["A free film of polar orthorhombic (Pca2₁) ZrO2 with (010) faces, at its crystal's own lattice, bare. What changes is the thickness.", "A free film of a compound in the phase polar orthorhombic (Pca2₁) with (010) faces, 5 layers of cations thick, at its crystal's own lattice, bare. What changes is the compound.", "A free film of ZrO2 with faces that come from the fluorite cube's {100}, 5 layers of cations thick, at its crystal's own lattice, bare. What changes is the phase and its face."], "method": "Plane-wave PAW DFT in VASP 6.6.1, with static nuclei and a 600 eV cutoff, on a neutral periodic film of Zr10O20 with 14 Å of vacuum and a dipole correction. It was cut from the crystal's r²SCAN+rVV10 structure (indexed on a cell of 5.273, 5.062 and 5.085 Å at 90.0°, 90.0° and 90.0°), with a face of 5.085 × 5.273 Å at 90.0°. Energies are on a 2×2 k-mesh that is shifted off Γ. Levels are on a 2×2 one with Γ, which can miss a band's edge, and so are HSE06's energies, as differences from r²SCAN+rVV10's. One-shot HSE06 is HSE06's energy and levels on r²SCAN+rVV10's orbitals, without self-consistency. There is no vibrational energy, substrate or electrode. The learned potential PET-MAD, with an electrostatic term of ours, relaxed 329 arrangements of a face on 1 cut between the layers of cations, with the inside held, and then 34 whole films. It also relaxed 18 starts made from the forms that like films take at another thickness or strain, in a smaller cell or in a like compound. This film comes from such a start. With steps from PET-MAD, r²SCAN+rVV10 relaxed 7 structures, and this is the lowest that keeps the phase. The others ended +0.05, -0.11, +0.20, +0.23, +0.36 and -1.39 eV from it. No larger cell was searched, and no other phase unless this film or a like one fell into it. Every atom was free, with no symmetry. The other functionals' values are single points on that structure and on its crystal's. By our own marks, a film keeps its phase if at most a twentieth of its middle layers' bonds break, as few are new, and as vectors they lie within 0.35 Å of the crystal's on average. A bond that moves by over 1.2 Å counts as broken.", "known_errors": ["r²SCAN+rVV10's bare surface energies, as means over Wulff shapes, against 17 measured on oxides, nearly all by calorimetry on powders: 28% off on average (our mark is 25%), and 7 are too large in size; the changes between them are 79% off (mark 50%), and 37 of 49 go the right way. This missed our marks. The measurements disagree too: monoclinic ZrO2 has 3.45 J/m² by its heat of solution (Radha et al., 2009), and 1.93 by that of adsorbing water (Drazin and Castro, 2015).", "r²SCAN+rVV10's shifts of the outer atoms, against 18 from diffraction on TiO2, Al2O3, MgO and ZnO: 64% off on average (our mark is 40%), and 12 are too large in size; 16 of 18 have the right sign. This missed our marks.", "The crystals' ionisation energies in HSE06, one-shot or self-consistent, against 9 from photoemission on oxides and GaN: 7% off on average (our mark is 10%), and 3 are too large in size; the changes between them are 71% off (mark 50%), and 24 of 27 go the right way. This missed our marks.", "A search with twice the effort, from another seed, found a lower form, by over 0.02 J/m², in 0 of 40 bare films that keep their phase. The largest gain was 0.00 J/m², or 0% of their mean surface energy.", "The records give the forms so found, but a film with no such start may have missed as much.", "In PBEsol, Quantum ESPRESSO's energies for each area differ from VASP's by 1.1% on average, in 82 of our bare films.", "On average over the 319 of our bare ZrO2 films that had both, one-shot HSE06 differs from self-consistent HSE06 by 0.2% in the energy for each area, +0.05 eV (+0.6%) in the ionisation energy and +0.12 eV (+2.4%) in the gap."], "doubts": ["Some of these results are doubtful; see the notes after them."], "thickness_at_the_crystal's_density_nm": 1.27, "r²SCAN+rVV10_phase": "Of the 28 bonds that its middle has as cut, it has broken 2, and it has made 0 new. As vectors they lie 0.27 Å from the crystal's. The coordination there is 6.2. That fails our marks, as its faces' rearrangement reaches its middle. But we count it as keeping its phase, since each half lies within 0.2 Å of a face of our film of 7 layers, which passes them, and their surface energies agree within 0.05 J/m² in r²SCAN+rVV10. It is only metastable, as another film that was found lies 1.39 eV a cell (139 meV per cation) lower in r²SCAN+rVV10, at the same lattice. Of the 28 bonds that that one's middle has as cut, it has broken 4, and it has made 3 new. As vectors they lie 0.82 Å from the crystal's. The coordination there is 6.4. So it has left its phase, as it was cut. Of the compound's crystals that we calculated, each turned and strained to fit, the nearest to its middle is monoclinic (P2₁/c), with the atoms a root-mean-square 0.14 Å off, and the next is non-polar orthorhombic (Pbcn), at 0.31 Å.", "energies": {"about": "The film's energy over that of its crystal, for the area of its two faces, so it's their mean.", "surface_energy_J_per_m2": {"r²SCAN+rVV10": 2.143, "r²SCAN": 1.886, "PBEsol": 1.788, "LDA": 2.072, "one-shot HSE06": 1.77, "HSE06": 1.768, "spread_as_percent_of_the_main_value": 17}, "the_compound's_usual_phase": "monoclinic (P2₁/c)", "the_film's_energy_over_that_phase's_crystal_meV_per_cation": {"r²SCAN+rVV10": 752.0, "r²SCAN": 681.4, "PBEsol": 650.8, "LDA": 733.6, "one-shot HSE06": 654.9, "HSE06": 654.5}, "its_own_crystal's_part_of_that_meV_per_cation": {"r²SCAN+rVV10": 34.8, "r²SCAN": 50.0, "PBEsol": 52.3, "LDA": 40.1, "one-shot HSE06": 62.4, "HSE06": 62.7}}, "r²SCAN+rVV10_stress": {"about": "The film's stress beyond its crystal's, as the mean of its two faces. It's positive where a face would shrink, and x is along the cell's first axis.", "surface_stress_N_per_m": {"xx": 0.43, "yy": 3.49, "xy": -3.2}}, "r²SCAN+rVV10_polarisation": {"cations'_mean_shift_against_the_anions_along_x_y_and_the_normal_A": {"in_the_crystal": [-0.289, 0.0, 0.0], "in_the_film's_middle": [-0.219, 0.016, -0.04]}, "about_that_shift": "The film's is the crystal's, plus the mean change in each middle cation's offset from the centre of the 8 anions that are its nearest in the unstrained crystal. ", "that_shift_in_the_middle_along_the_crystal's_as_percent_of_it": 76}, "levels_eV": {"the_top's_vacuum_over_the_bottom's": {"r²SCAN+rVV10": 0.13, "r²SCAN": 0.13, "PBEsol": 0.15, "LDA": 0.13, "HSE06": 0.11}, "about_the_edges": "Against the vacuum beside each face. The film's own edges are its last filled and first empty levels, wherever in the film they lie. The crystal's edges are those of the bulk, placed by the mean potential at the middle layers' cations, so they leave out surface states and confinement.", "the_film's_own_edges": {"r²SCAN+rVV10": {"top": {"ionisation_energy": 7.35, "electron_affinity": 3.52}, "bottom": {"ionisation_energy": 7.22, "electron_affinity": 3.4}, "gap": 3.83}, "one-shot HSE06": {"top": {"ionisation_energy": 8.11, "electron_affinity": 3.07}, "bottom": {"ionisation_energy": 7.99, "electron_affinity": 2.95}, "gap": 5.04}, "HSE06": {"top": {"ionisation_energy": 8.06, "electron_affinity": 3.15}, "bottom": {"ionisation_energy": 7.95, "electron_affinity": 3.03}, "gap": 4.92}}, "the_crystal's_edges": {"r²SCAN+rVV10": {"top": {"ionisation_energy": 7.67, "electron_affinity": 3.29}, "bottom": {"ionisation_energy": 7.55, "electron_affinity": 3.17}, "gap": 4.38}, "one-shot HSE06": {"top": {"ionisation_energy": 8.43, "electron_affinity": 2.81}, "bottom": {"ionisation_energy": 8.3, "electron_affinity": 2.69}, "gap": 5.61}, "HSE06": {"top": {"ionisation_energy": 8.43, "electron_affinity": 2.92}, "bottom": {"ionisation_energy": 8.32, "electron_affinity": 2.81}, "gap": 5.51}}}, "r²SCAN+rVV10_structure": {"about": "Coordinations are Hoppe's effective ones, with their weighted bond lengths. An anion's charge is Bader's, with its hydrogens'. A face's anions are those down to 1.2 Å under its outer layer of cations.", "space_group_within_0.05_A": "P1", "its_cut_leaves_two_like_faces": false, "the_crystal": {"coordination": 6.8, "bond_A": 2.148, "bader_charge_e": 2.68, "anions": ["4 O on 3 cations at 2.12 Å, -1.33 e", "4 O on 4 cations at 2.19 Å, -1.35 e"]}, "layers_of_cations_from_the_top": {"coordination": [4.9, 6.3, 6.2, 6.8, 5.4], "bond_A": [2.072, 2.139, 2.131, 2.146, 2.088], "bader_charge_e": [2.6, 2.67, 2.67, 2.67, 2.58]}, "spacings_between_them_A": [2.665, 2.547, 2.706, 2.283], "their_changes_from_the_crystal's_percent": [-1.4, 8.0, 0.1, -3.2], "each_face's_anions_and_any_foreign_ones_inside": {"top": ["2 O on 2 cations at 2.04 Å, -1.27 e", "2 O on 3 cations at 2.12 Å, -1.34 e"], "bottom": ["2 O on 2 cations at 1.99 Å, -1.23 e", "2 O on 4 cations at 2.24 Å, -1.38 e"]}, "cell_A": [[5.085, 0.0, 0.0], [0.0, 5.273, 0.0], [0.0, 0.0, 26.2]], "fractional_positions": {"O": "0.9243 0.2790 0.7326; 0.4443 0.7770 0.7254; 0.4259 0.2614 0.6639; 0.9728 0.7514 0.6572; 0.9444 0.2346 0.6342; 0.4991 0.7094 0.6237; 0.5242 0.2559 0.5553; 0.0241 0.6916 0.5523; 0.0211 0.1853 0.5409; 0.5531 0.7679 0.5256; 0.1574 0.3972 0.4606; 0.6450 0.1531 0.4577; 0.1375 0.8799 0.4315; 0.6512 0.6420 0.4286; 0.0351 0.2624 0.3605; 0.5331 0.2598 0.3596; 0.0223 0.7417 0.3381; 0.5207 0.7836 0.3369; 0.9372 0.1689 0.2678; 0.4386 0.3578 0.2674", "Zr": "0.1616 0.0352 0.6977; 0.6833 0.5271 0.6918; 0.2339 0.4427 0.5974; 0.7683 0.9442 0.5887; 0.7878 0.4681 0.4971; 0.3045 0.0312 0.4946; 0.2782 0.5509 0.3934; 0.7761 0.9660 0.3917; 0.7643 0.4483 0.3057; 0.2652 0.0784 0.3051"}}, "notes_on_the_results": {"doubts": ["Any faces with which it leaves its phase are passed over, so its faces needn't be those that it has at other thicknesses.", "No barrier towards the lower film was calculated, so this one may only rest on a shoulder on the way there."]}, "run_times": ["a crystal's r²SCAN+rVV10 relaxation in VASP, with steps from PET-MAD, 10 runs (12 to 24 atoms): 274 to 1,537 s each on 16 vCPUs (AMD EPYC, Intel Xeon).", "a search of the faces with the learned potential PET-MAD, 2 runs (30 atoms): 298 to 604 s each on 16 vCPUs (AMD EPYC, Intel Xeon).", "a film's r²SCAN+rVV10 relaxation in VASP, with steps from PET-MAD, 7 runs (30 atoms): 351 to 842 s each on 16 vCPUs (AMD EPYC, Intel Xeon).", "relaxations with the learned potential PET-MAD, 5 runs (30 atoms): 20 to 81 s each on 8 vCPUs (AMD EPYC, Intel Xeon).", "a film's single points in VASP, in r²SCAN+rVV10, r²SCAN, PBEsol and the LDA, with Bader's charges by critic2 (30 atoms): 456 s on 16 vCPUs (Intel Xeon).", "a film's one-shot HSE06 single point in VASP, after one in r²SCAN+rVV10 (30 atoms): 260 s on 16 vCPUs (Intel Xeon).", "a film's HSE06 single point in VASP, after one in r²SCAN+rVV10 (30 atoms): 2,315 s on 16 vCPUs (Intel Xeon).", "a crystal's single points in VASP, in r²SCAN+rVV10, r²SCAN, PBEsol and the LDA, with Bader's charges by critic2 (12 atoms): 230 s on 8 vCPUs (AMD EPYC).", "a crystal's one-shot HSE06 single point in VASP, after one in r²SCAN+rVV10, 3 runs (12 atoms): 86 to 197 s each on 8 vCPUs (AMD EPYC).", "a crystal's HSE06 single point in VASP, after one in r²SCAN+rVV10 (12 atoms): 710 s on 16 vCPUs (Intel Xeon).", "a crystal's single points in VASP, in r²SCAN+rVV10, r²SCAN, PBEsol and the LDA, with Bader's charges by critic2, 2 runs (12 atoms): 179 to 240 s each on 16 vCPUs (AMD EPYC).", "a crystal's HSE06 single point in VASP, after one in r²SCAN+rVV10, 2 runs (12 atoms): 1,148 to 1,197 s each on 32 vCPUs (AMD EPYC).", "a crystal's r²SCAN+rVV10 relaxation in VASP, with steps from PET-MAD, 2 runs (12 atoms): 330 to 446 s each on 8 vCPUs (Intel Xeon)."]}